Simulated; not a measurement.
{"material": "amorphous SiO₂/largely crystalline HfO₂ with an oxide layer of 75% Po and 25% Lu", "family": "dipole layers between amorphous silica and largely crystalline hafnia", "design": {"dopant": "Lu", "codopant": "Po", "share": 75}, "added_cations_1e14_per_cm2": {"Lu": 1.81, "Po": 5.44}, "method": "Learned potentials made this structure. NEP89 quenched the two films, and PET-MAD relaxed them, and then, with every mass set to 25 u, melted the middle of the stack at 5000 K, held it at 3200 K for 4.5 ps, cooled it to 1400 K in 9 ps and then to 100 K, and relaxed it. r²SCAN at 500 eV (PAW, Γ point, dipole correction) then relaxed it for up to 12 steps, towards 0.12 eV/Å. Atoms tagged 0 stayed where the potentials put them, and those tagged 2 moved as one body. The undoped stacks' and crystalline oxides' values were calculated beforehand in the DFT code, with the same PAW files. A threshold shift is the vacuum step of a blank, which is the same stack with a layer of HfO₂, less this stack's.", "check_against_measurements": "This method missed its check: for six elements, differences between mean shifts were 0.32 V off, where 0.25 was allowed and predicting no change gives 0.44. That supports a large change's direction, and not its size. The other quantities are unchecked. No measured shift was compared for Lu. No measured shift was compared for Po.", "limits": "There is no silicon channel, gate metal or fixed charge, and the layer was put at the interface by hand. The potentials have no explicit long-range electrostatics. PET-MAD's energies favour large dipoles more than r²SCAN's do, so it probably exaggerates differences between layers. The slab's free faces can set its gap. The melt's height is fixed by an assumed volume for each oxide, which the added thickness mostly repeats.", "note": "This is one small glass. Its step scatters from glass to glass by 0.6 to 1.2 V, depending on the layer, so only the mean of many is a prediction. A state's shares are as the DFT code divides it among the atoms, and another division would give other shares.", "zero_of_the_shifts": "The blank only adds HfO₂ to HfO₂, which should shift nothing, yet its vacuum step lies 0.26 ± 0.05 V from that of the stack with no layer, for an unknown cause. So the zero of these shifts is unsure by about that much, and those from the blank were mostly more negative than the measured ones.", "threshold_shift_of_all_cells_V": {"mean": -0.796, "standard_error": 0.071, "cells": 125, "mean_from_the_stack_with_no_layer": -0.527}, "r2SCAN": {"vacuum_step_hafnia_less_silica_eV": -0.782, "slab_gap_eV": 2.723, "highest_filled_state_shares": {"O": 0.96, "Si": 0.01, "Hf": 0.03, "Po": 0.0, "Lu": 0.0}, "lowest_empty_state_shares": {"O": 0.46, "Si": 0.01, "Hf": 0.01, "Po": 0.49, "Lu": 0.02}, "threshold_shift_V": -1.604, "largest_force_left_eV_per_angstrom": 0.436, "dopants": {"Lu": {"effective_coordination_number": 5.33, "oxygen_bond_angstrom": 2.171, "share_of_its_oxygens_on_Si": 0.27, "share_of_its_oxygens_on_Hf": 0.27}, "Po": {"effective_coordination_number": 3.55, "oxygen_bond_angstrom": 2.073, "share_of_its_oxygens_on_Si": 0.43, "share_of_its_oxygens_on_Hf": 0.33}}, "Si_O_Si_bridges": 38, "oxygens_on_one_Si": 20, "O_O_bonds": 0}, "structure_from_the_learned_potentials": {"cell_angstrom": [10.5, 10.5, 30.0], "elements": "O Si Si Si O O O Si O O O Si Si O Si O Si Si Si O Si O O Si O O O Si Si O O O O O Si O O Si O O Si O O O O Si O O Si O O O O Si O Si O O O Si Si O O Si O O O O O O O O Hf O O Hf O O O O Hf O O Hf Hf O Hf O O O Hf O Hf O O O O O Hf O Hf O O O Hf O O Hf O O Hf Hf O O Hf O O O O Hf Hf O O O O Hf O Hf O O Hf O O O Hf O O O Hf O Hf O O Hf Po Po O O O Po O O O O O O O O Po Po Po Lu O O O O Lu", "tags": "11100011111001000110111001011001110001011000001100101011000001110010000121212211121221122211111221212111221211112122221122111122221211222222112111111111111111111111111", "positions_angstrom": [[6.938, 6.117, 12.684], [5.565, 1.538, 19.688], [6.578, 7.132, 9.44], [1.159, 3.825, 6.226], [6.919, 7.622, 6.242], [6.469, 1.469, 6.464], [10.408, 4.116, 10.135], [9.499, 3.432, 11.286], [9.594, 0.605, 13.603], [9.345, 5.043, 16.316], [4.378, 9.686, 11.503], [8.874, 3.632, 6.552], [10.361, 4.846, 8.727], [1.453, 6.704, 18.897], [3.841, 4.795, 6.03], [1.033, 4.197, 7.813], [7.846, 0.888, 7.141], [7.423, 1.222, 10.261], [3.433, 10.329, 10.394], [4.77, 3.497, 5.631], [8.216, 6.098, 11.721], [10.355, 0.687, 10.76], [0.826, 9.058, 13.343], [8.081, 8.376, 7.126], [1.217, 0.791, 8.463], [0.031, 2.844, 12.407], [1.856, 8.238, 7.644], [5.847, 5.309, 19.605], [0.677, 10.349, 9.649], [8.982, 2.022, 6.845], [10.392, 9.069, 9.096], [9.278, 1.689, 20.447], [5.57, 7.635, 10.603], [7.676, 0.01, 11.294], [2.26, 1.358, 7.361], [3.602, 4.779, 7.629], [3.718, 9.927, 8.854], [6.12, 6.783, 13.874], [2.317, 4.683, 5.438], [4.768, 6.102, 17.039], [4.583, 2.469, 11.078], [7.567, 8.204, 8.685], [1.594, 2.268, 6.212], [10.159, 4.002, 5.6], [4.715, 6.122, 5.709], [6.066, 3.047, 6.514], [1.294, 4.826, 16.563], [5.884, 1.735, 10.407], [0.318, 7.854, 8.12], [0.245, 6.421, 8.893], [0.928, 5.82, 13.851], [8.157, 9.908, 6.585], [3.344, 1.392, 10.791], [4.162, 3.597, 8.572], [8.37, 2.506, 10.622], [4.628, 8.116, 11.845], [7.372, 3.883, 5.99], [3.384, 2.216, 8.173], [7.768, 0.681, 8.727], [3.17, 9.232, 7.477], [5.41, 7.195, 6.718], [4.164, 3.774, 10.158], [7.624, 6.114, 10.187], [2.284, 9.239, 16.752], [5.585, 6.609, 8.234], [2.811, 0.039, 6.584], [1.899, 9.768, 10.592], [9.612, 7.793, 6.999], [8.996, 4.578, 7.875], [4.389, 8.449, 6.787], [5.712, 3.369, 8.086], [5.539, 8.184, 13.236], [4.177, 10.462, 24.133], [3.72, 3.864, 15.428], [5.65, 10.463, 22.748], [8.182, 3.487, 20.232], [2.885, 8.719, 24.506], [8.17, 6.961, 22.554], [9.364, 6.924, 18.471], [9.696, 1.085, 17.393], [4.756, 8.011, 17.948], [8.173, 3.462, 22.555], [1.353, 3.659, 18.997], [4.177, 3.462, 24.136], [6.762, 5.215, 23.04], [6.54, 1.344, 18.4], [7.572, 10.484, 17.398], [5.645, 6.963, 22.746], [0.078, 1.712, 24.556], [0.078, 8.713, 24.559], [2.686, 10.465, 20.099], [7.269, 8.768, 20.943], [2.829, 3.516, 20.382], [6.665, 1.922, 20.869], [6.822, 5.268, 20.957], [2.924, 10.463, 22.548], [5.325, 8.711, 24.561], [2.82, 9.254, 18.299], [9.429, 3.462, 24.137], [9.318, 5.195, 20.305], [1.511, 5.216, 23.034], [1.846, 1.745, 20.896], [0.68, 8.857, 16.863], [0.375, 10.328, 19.642], [1.515, 1.714, 23.033], [0.393, 6.965, 22.743], [4.443, 2.707, 19.561], [6.765, 1.712, 23.041], [4.341, 7.933, 19.852], [9.772, 8.258, 20.708], [8.183, 7.002, 20.309], [0.277, 8.373, 18.896], [5.649, 3.463, 22.749], [6.428, 6.725, 18.972], [1.514, 8.715, 23.032], [0.398, 10.464, 22.743], [0.076, 5.214, 24.559], [5.323, 5.214, 24.562], [1.872, 8.667, 20.825], [8.901, 10.095, 20.634], [9.427, 6.963, 24.136], [8.175, 10.456, 22.556], [2.175, 1.203, 18.451], [4.512, 1.43, 15.866], [2.132, 0.11, 15.864], [0.211, 1.826, 18.969], [2.922, 3.465, 22.552], [9.432, 10.46, 24.135], [8.136, 5.215, 24.51], [8.138, 1.715, 24.511], [0.232, 4.339, 15.032], [2.882, 5.218, 24.505], [8.844, 4.65, 12.103], [4.26, 5.252, 19.975], [6.763, 8.713, 23.039], [2.918, 6.972, 22.55], [0.397, 3.465, 22.744], [2.886, 1.715, 24.505], [4.174, 6.964, 24.134], [5.326, 1.712, 24.562], [2.828, 6.887, 20.457], [1.854, 5.182, 21.023], [8.136, 8.712, 24.512], [10.479, 5.132, 18.355], [7.264, 5.428, 16.595], [0.994, 7.327, 12.365], [3.25, 7.338, 12.073], [8.291, 10.111, 15.56], [4.64, 0.242, 20.013], [7.702, 10.1, 13.378], [4.646, 2.879, 12.583], [6.714, 1.199, 13.807], [9.295, 7.259, 12.029], [8.604, 9.491, 18.721], [7.045, 7.0, 15.185], [6.674, 4.13, 18.827], [9.363, 3.427, 18.549], [6.937, 3.978, 15.331], [0.808, 0.916, 12.573], [3.365, 5.865, 15.54], [2.768, 2.109, 16.482], [10.367, 0.197, 15.684], [6.089, 9.217, 17.341], [4.885, 5.788, 14.155], [0.797, 2.36, 15.053], [3.398, 8.197, 16.211], [5.452, 2.762, 14.468]]}, "structure_after_r2SCAN": {"cell_angstrom": [10.5, 10.5, 30.0], "elements": "O Si Si Si O O O Si O O O Si Si O Si O Si Si Si O Si O O Si O O O Si Si O O O O O Si O O Si O O Si O O O O Si O O Si O O O O Si O Si O O O Si Si O O Si O O O O O O O O Hf O O Hf O O O O Hf O O Hf Hf O Hf O O O Hf O Hf O O O O O Hf O Hf O O O Hf O O Hf O O Hf Hf O O Hf O O O O Hf Hf O O O O Hf O Hf O O Hf O O O Hf O O O Hf O Hf O O Hf Po Po O O O Po O O O O O O O O Po Po Po Lu O O O O Lu", "tags": "11100011111001000110111001011001110001011000001100101011000001110010000121212211121221122211111221212111221211112122221122111122221211222222112111111111111111111111111", "positions_angstrom": [[6.774, 5.995, 12.562], [5.551, 0.934, 19.342], [6.576, 7.133, 9.427], [1.159, 3.825, 6.226], [6.919, 7.622, 6.242], [6.469, 1.469, 6.464], [10.364, 4.088, 10.134], [9.402, 3.407, 11.246], [9.564, 0.25, 13.419], [9.286, 4.545, 15.996], [4.288, 9.61, 11.523], [8.874, 3.632, 6.552], [10.361, 4.846, 8.727], [1.434, 6.076, 18.577], [3.841, 4.795, 6.03], [1.033, 4.197, 7.813], [7.846, 0.888, 7.141], [7.371, 1.163, 10.241], [3.371, 10.282, 10.399], [4.77, 3.497, 5.631], [8.118, 6.052, 11.704], [10.332, 0.795, 10.707], [0.835, 8.604, 13.501], [8.081, 8.376, 7.126], [1.217, 0.791, 8.463], [-0.11, 2.847, 12.45], [1.856, 8.238, 7.644], [5.814, 4.708, 19.306], [0.631, 10.384, 9.657], [8.982, 2.022, 6.845], [10.392, 9.069, 9.096], [9.242, 1.054, 20.11], [5.575, 7.648, 10.587], [7.602, -0.075, 11.228], [2.26, 1.358, 7.361], [3.602, 4.779, 7.629], [3.718, 9.927, 8.854], [5.913, 6.523, 13.797], [2.317, 4.683, 5.438], [4.71, 5.548, 16.935], [4.562, 2.38, 11.042], [7.567, 8.204, 8.685], [1.594, 2.268, 6.212], [10.159, 4.002, 5.6], [4.715, 6.122, 5.709], [6.066, 3.047, 6.514], [1.217, 4.184, 16.275], [5.819, 1.638, 10.315], [0.318, 7.854, 8.12], [0.245, 6.421, 8.893], [0.958, 5.459, 13.704], [8.157, 9.908, 6.585], [3.288, 1.347, 10.786], [4.162, 3.597, 8.572], [8.257, 2.482, 10.649], [4.542, 8.025, 11.803], [7.372, 3.883, 5.99], [3.384, 2.216, 8.173], [7.768, 0.681, 8.727], [3.17, 9.232, 7.477], [5.41, 7.195, 6.718], [4.161, 3.728, 10.17], [7.614, 6.09, 10.142], [2.363, 8.675, 16.487], [5.585, 6.609, 8.234], [2.811, 0.039, 6.584], [1.838, 9.745, 10.589], [9.612, 7.793, 6.999], [8.996, 4.578, 7.875], [4.389, 8.449, 6.787], [5.712, 3.369, 8.086], [5.4, 7.993, 13.225], [4.136, 9.819, 23.826], [3.765, 3.366, 15.373], [5.609, 9.82, 22.442], [8.14, 2.844, 19.896], [2.844, 8.077, 24.199], [8.129, 6.318, 22.247], [9.33, 6.3, 18.181], [9.795, 0.43, 17.01], [4.786, 7.492, 17.75], [8.132, 2.819, 22.248], [1.345, 3.011, 18.668], [4.136, 2.82, 23.829], [6.721, 4.572, 22.733], [6.631, 0.739, 18.128], [7.646, 9.882, 17.079], [5.604, 6.321, 22.439], [0.037, 1.069, 24.25], [0.037, 8.071, 24.252], [2.682, 9.826, 19.868], [7.262, 8.145, 20.62], [2.815, 2.879, 20.08], [6.605, 1.344, 20.555], [6.795, 4.606, 20.643], [2.883, 9.821, 22.241], [5.284, 8.068, 24.255], [2.894, 8.689, 18.031], [9.388, 2.819, 23.83], [9.293, 4.538, 19.985], [1.47, 4.574, 22.728], [1.832, 1.118, 20.598], [0.783, 8.199, 16.588], [0.397, 9.708, 19.342], [1.474, 1.072, 22.726], [0.352, 6.323, 22.437], [4.42, 2.094, 19.149], [6.724, 1.07, 22.735], [4.313, 7.328, 19.633], [9.754, 7.632, 20.415], [8.171, 6.371, 20.047], [0.249, 7.749, 18.605], [5.608, 2.821, 22.442], [6.415, 6.143, 18.726], [1.473, 8.072, 22.725], [0.358, 9.821, 22.436], [0.035, 4.571, 24.252], [5.282, 4.571, 24.255], [1.83, 8.019, 20.516], [8.894, 9.465, 20.349], [9.386, 6.32, 23.829], [8.134, 9.814, 22.249], [2.205, 0.601, 18.182], [4.546, 0.893, 15.926], [2.171, -0.437, 15.633], [0.181, 1.185, 18.641], [2.881, 2.822, 22.245], [9.391, 9.818, 23.828], [8.095, 4.572, 24.203], [8.097, 1.072, 24.204], [0.158, 3.898, 14.696], [2.841, 4.576, 24.198], [8.775, 4.619, 12.083], [4.24, 4.618, 19.71], [6.722, 8.07, 22.732], [2.877, 6.33, 22.243], [0.356, 2.822, 22.437], [2.845, 1.073, 24.198], [4.133, 6.322, 23.827], [5.285, 1.07, 24.255], [2.8, 6.246, 20.166], [1.813, 4.529, 20.701], [8.095, 8.07, 24.205], [10.456, 4.505, 18.072], [7.264, 4.988, 16.392], [0.957, 7.053, 12.336], [3.157, 7.223, 11.899], [8.374, 9.307, 15.261], [4.632, -0.356, 19.695], [7.71, 9.668, 13.18], [4.708, 2.664, 12.572], [6.739, 0.636, 13.952], [9.201, 7.188, 12.083], [8.654, 8.898, 18.414], [6.855, 6.605, 15.102], [6.646, 3.575, 18.459], [9.334, 2.789, 18.207], [6.875, 3.611, 15.086], [0.76, 0.989, 12.593], [3.299, 5.305, 15.481], [2.76, 1.528, 16.368], [10.431, -0.633, 15.311], [6.155, 8.65, 17.124], [4.647, 5.552, 13.973], [0.844, 1.889, 14.604], [3.484, 7.656, 15.928], [5.455, 2.236, 14.461]]}, "run_times": ["melt and quench of 2 cells with the learned potential PET-MAD, 64 runs (167 atoms): 2,198 to 5,566 s each on 4 vCPUs (AMD EPYC, Intel Xeon).", "r²SCAN relaxation, 126 runs (167 atoms): 464 to 2,508 s each on 16 vCPUs (AMD EPYC, Intel Xeon).", "HSE06 single point, 4 runs (167 atoms): 649 to 1,400 s each on 16 vCPUs (AMD EPYC, Intel Xeon)."]}